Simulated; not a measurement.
{"formula": "CoIr3", "space_group": "P6_3/mmc", "property": "Bader charges", "method": {"name": "r²SCAN, with Bader's analysis of the density", "program": "our DFT code", "known_error": "In our tests on over 100 crystals, our DFT code's and VASP's mean charges of an element differed by 0.01 e in the median, and by about 0.3 e at most, in perchlorates, where our DFT code's match a calculation with all the electrons."}, "notes": ["A Bader charge is not an oxidation state: in a salt it's usually smaller, and in an alloy it also counts how the atoms share the space.", "Our own script averages the atoms' charges, and gives any maximum of the density on a bond between two like atoms of a non-metal or metalloid to those atoms.", "Electrons between the atoms, as in an electride, count as an atom's unless the density has a maximum there.", "The values leave out spin–orbit coupling.", "The remaining notes are on the crystal's structure and ground state.", "r²SCAN puts the magnetic metals Cr, Fe and Co too low in energy beside many of their compounds, so one that has been made can seem unstable, most of all where that element is among its competing phases.", "r²SCAN can give a metal moments that are too large, or that the real one lacks, and can choose the wrong order."], "caution": "The crystal's structure or ground state is in some doubt; see the notes after the results.", "structure": {"cell": {"a": 5.386, "c": 4.324}, "sites": [["Co", "2c", "1/3", "2/3", 0.25], ["Ir", "6h", 0.8311, 0.6622, 0.25]], "relaxed_in": "r²SCAN", "starting_structure": "a calculated one from the Alexandria database"}, "values": {"mean_charges_e": {"Co": 0.61, "Ir": -0.2}, "mean_basin_volumes_Å3": {"Co": 9.2, "Ir": 15.0}}, "ground_state": {"method": "r²SCAN", "program": "our DFT code", "energy_above_hull_meV_per_atom": 46, "magnetic_order": "ferromagnetic"}, "notes_on_the_results": {"notes": ["The remaining notes are on the crystal's structure and ground state.", "Another structure of this formula, one built by analogy with a form of NiIr₃, in space group I4/mmm, lies 43 meV per atom below the crystal."]}, "run_times": {"this_property": ["Our DFT code, r²SCAN single point with Bader charges (8 atoms, 972 k-points, spin-polarised): 3.3 min on 4 vCPUs (Intel Xeon)."]}}